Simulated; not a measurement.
{"formula": "PbPrO2Cl", "space_group": "P2_1/m", "property": "band gap", "method": {"name": "HSE06, without phonons or spin–orbit coupling, but for the values that name the coupling", "program": "our DFT code", "known_error": "In our tests on crystals other than halides to which it gave 4 to 6 eV, HSE06 missed 14 measured band gaps by 0.4 eV on average, nearly always too narrow, and 28 edges of absorption by as much, either way."}, "notes": ["HSE06's band edges were sought on its k-mesh, at points where the ground state's bands lie at or near their edges, and where its own levels pointed to a narrower gap. So a place that symmetry doesn't fix is usually taken from those bands, and is only rough.", "Real 4f levels can lie within the gap, and absorb light below it.", "In our tests on five halides of Tl or Pb, HSE06's gap with the coupling was 0.4 to 1.0 eV narrower than the measured one.", "Coordinates of k are in the reciprocal axes of the conventional cell.", "The remaining notes are on the crystal's structure and ground state.", "Pr is calculated as trivalent, with its 4f electrons held in the core, so their moment and levels are left out. Its PAW file is pslibrary's, regenerated with an added f projector that was set by agreement with VASP.", "Pr's filled 4f level can really lie above the anions' bands, and narrow the gap greatly. Pr₂O₃'s measured optical gap is 3.9 eV (quoted by Boust et al., arXiv:2110.00400), while in our test HSE06 gave 5.3 with Pr's 4f shell frozen.", "The ground state's values with spin–orbit coupling are our DFT code's without it, plus the changes that VASP finds in r²SCAN, since our DFT code can't add it with our PAW files that hold 4f electrons in the core."], "caution": "The crystal's structure or ground state is in some doubt; see the notes after the results.", "structure": {"cell": {"a": 6.95, "b": 4.067, "c": 8.354, "beta": 108.55}, "sites": [["Pb", "2e", 0.1779, 0.25, 0.4259], ["Pr", "2e", 0.1714, 0.25, 0.9199], ["O", "2e", 0.0092, 0.25, 0.6258], ["O", "2e", 1.001, 0.25, 0.1257], ["Cl", "2e", 0.5526, 0.25, 0.8366]], "relaxed_in": "r²SCAN", "starting_structure": "a calculated one from the Alexandria database"}, "values": {"band_gap_eV": 4.08, "gap_type": "indirect", "valence_top_at": "Γ", "conduction_bottom_at": "zone-boundary point k = (0.5, 0, −0.5)", "least_direct_gap_eV": 4.3, "least_direct_gap_at": "near k = (0.18, 0, −0.35)", "band_gap_with_spin_orbit_eV": 3.96, "least_direct_gap_with_spin_orbit_eV": 4.18}, "ground_state": {"method": "r²SCAN", "program": "our DFT code", "energy_above_hull_meV_per_atom": 18, "band_gap_eV": 3.45, "band_gap_with_spin_orbit_eV": 3.34, "magnetic_order_without_4f_moments": "none"}, "notes_on_the_results": {"notes": ["The gap with spin–orbit coupling is HSE06's, less the 0.12 eV that the coupling takes from the gap in VASP's r²SCAN on this structure. That is only an estimate, and may be too wide, since VASP's band edges weren't searched for. The least direct gap with it is estimated in the same way. The coupling can't be added in our DFT code, since our PAW files with 4f electrons in the core are only scalar-relativistic.", "The remaining notes are on the crystal's structure and ground state.", "The ground state's band edges weren't searched for again with spin–orbit coupling, so its gap with that may be too wide."]}, "run_times": {"this_property": ["Our DFT code, HSE06 single point with band energies (10 atoms, 30 k-points, bands at 8 k-points): 89 s on 16 vCPUs (Intel Xeon)."]}}